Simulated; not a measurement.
{"series": "MoCl4* + B* → MoCl3* + BCl*, on the clean faces of conductors", "what_changes": "the face", "about": "These values are gathered from the members' own records, and the series may have further members that aren't given here. A pair of members is compared in the methods that have both. The methods disagree on it if two put it in opposite orders, each by more than any stated margin, and it's otherwise too close to tell if one is within that margin. Signs are counted likewise. A percentage is null where the mean size is within the margin. Agreement between methods doesn't show that they're right.", "quantities": [{"quantity": "the reaction's energy, in eV", "methods_and_checks": ["Plane-wave PAW DFT. rev-vdW-DF2 made the structures and vibrations, from starts that learned potentials proposed, and r²SCAN+rVV10, optB88-vdW and RPBE are single points on those structures. optB88-vdW is close kin to rev-vdW-DF2, so their agreement shows little, and RPBE has no dispersion, so it binds large fragments too weakly. A star marks what is adsorbed. Each fragment is alone in its cell on a clean face, where a film that grows is crowded and rough. Energies are electronic, with no zero-point energy unless they say so. Against 9 binding energies of H, O and small molecules on Ru, Rh and Ir, derived from measurements, the mean absolute error was 0.33 eV (29% of the mean size) in rev-vdW-DF2, 0.49 (43%) in r²SCAN+rVV10, 0.33 (29%) in optB88-vdW and 0.29 (25%) in RPBE. In rev-vdW-DF2, all of them were too strong. RPBE's error is mostly that of NH₃ and two alkanes, which it binds too weakly or not at all. In rev-vdW-DF2, 7 differences between them of over 0.2 eV (0.61 on average) were 25% off, and 100% had the right sign. So rev-vdW-DF2 missed our pass mark (0.2 eV and 25%, with differences under 50% off and 85% right in sign). Trends between faces are barely tested. No measured case had a halogen, a precursor or a large ligand, or was on Mo or a compound. In all 26 whole reactions that were checked against tabulated enthalpies (of metal halides, carbonyls and RuO₄), all four methods put the way from the gaseous precursor to the film too far uphill, by a mean 1.6 to 1.9 eV a molecule (47% to 57% of the mean size). Their spread doesn't show this error, and how it's shared among the steps is unknown."], "members": [{"member": "Mo(110)", "rev-vdW-DF2": 0.94, "r²SCAN+rVV10": 1.12, "optB88-vdW": 0.92, "RPBE": 0.46}, {"member": "Mo(111)", "rev-vdW-DF2": -1.35, "r²SCAN+rVV10": -1.34, "optB88-vdW": -1.21, "RPBE": -1.53}], "agreement": {"margin": 0.05, "all methods but RPBE": {"on_each_member's_sign": {"agree": 2, "disagree": 0}, "on_each_pair's_order": {"agree": 1, "disagree": 0}}, "all methods": {"on_each_member's_sign": {"agree": 2, "disagree": 0}, "on_each_pair's_order": {"agree": 1, "disagree": 0}}, "r²SCAN+rVV10 against rev-vdW-DF2": {"on_each_member's_sign": {"agree": 2, "disagree": 0}, "on_each_pair's_order": {"agree": 1, "disagree": 0}, "mean_difference": 0.095, "mean_absolute_difference_as_percent_of_the_mean_size": 8.3, "mean_absolute_difference_in_changes_between_members_as_percent_of_their_mean_size": 7.4}, "optB88-vdW against rev-vdW-DF2": {"on_each_member's_sign": {"agree": 2, "disagree": 0}, "on_each_pair's_order": {"agree": 1, "disagree": 0}, "mean_difference": 0.06, "mean_absolute_difference_as_percent_of_the_mean_size": 7.0, "mean_absolute_difference_in_changes_between_members_as_percent_of_their_mean_size": 7.0}, "RPBE against rev-vdW-DF2": {"on_each_member's_sign": {"agree": 2, "disagree": 0}, "on_each_pair's_order": {"agree": 1, "disagree": 0}, "mean_difference": -0.33, "mean_absolute_difference_as_percent_of_the_mean_size": 28.8, "mean_absolute_difference_in_changes_between_members_as_percent_of_their_mean_size": 13.1}}}, {"quantity": "the barrier, as the rise from the reactants to the highest of them, the top and the products, in eV", "methods_and_checks": ["Plane-wave PAW DFT. rev-vdW-DF2 made the structures and vibrations, from starts that learned potentials proposed, and r²SCAN+rVV10, optB88-vdW and RPBE are single points on those structures. optB88-vdW is close kin to rev-vdW-DF2, so their agreement shows little, and RPBE has no dispersion, so it binds large fragments too weakly. A star marks what is adsorbed. Each fragment is alone in its cell on a clean face, where a film that grows is crowded and rough. Energies are electronic, with no zero-point energy unless they say so. Against 15 barriers of small molecules on Ru, Rh, Ir and NiAl, derived from measurements (three are those of functionals that match molecular beams, one of them RPBE), the mean absolute error was 0.41 eV (46% of the mean size) in rev-vdW-DF2, 0.50 (55%) in r²SCAN+rVV10, 0.35 (39%) in optB88-vdW and 0.16 (18%) in RPBE. On average rev-vdW-DF2 put the 7 from the gas 0.56 eV (77%) too low, the 5 splittings on the surface 0.29 eV (31%) too low and the 3 recombinations 0.28 eV (22%) too high. In rev-vdW-DF2, 29 differences between them of over 0.2 eV (0.87 on average) were 58% off, and 86% had the right sign. So rev-vdW-DF2 missed our pass mark (0.2 eV and 25%, with differences under 50% off and 85% right in sign). RPBE met it. Trends between faces are barely tested. No measured case had a halogen, a precursor or a large ligand, or was on Mo or a silicide. In all 26 whole reactions that were checked against tabulated enthalpies (of metal halides, carbonyls and RuO₄), all four methods put the way from the gaseous precursor to the film too far uphill, by a mean 1.6 to 1.9 eV a molecule (47% to 57% of the mean size). Their spread doesn't show this error, and how it's shared among the steps is unknown."], "members": [{"member": "Mo(110)", "note": "Further bonds part past its top.", "rev-vdW-DF2": 0.99, "r²SCAN+rVV10": 1.12, "optB88-vdW": 1.01, "RPBE": 0.92}, {"member": "Mo(321)", "rev-vdW-DF2": 1.01, "r²SCAN+rVV10": 1.15, "optB88-vdW": 1.05, "RPBE": 0.86}], "agreement": {"margin": 0.05, "all methods but RPBE": {"on_each_member's_sign": {"agree": 2, "disagree": 0}, "on_each_pair's_order": {"agree": 0, "disagree": 0, "too_close_to_tell": 1}}, "all methods": {"on_each_member's_sign": {"agree": 2, "disagree": 0}, "on_each_pair's_order": {"agree": 0, "disagree": 0, "too_close_to_tell": 1}}, "r²SCAN+rVV10 against rev-vdW-DF2": {"on_each_member's_sign": {"agree": 2, "disagree": 0}, "on_each_pair's_order": {"agree": 0, "disagree": 0, "too_close_to_tell": 1}, "mean_difference": 0.135, "mean_absolute_difference_as_percent_of_the_mean_size": 13.5, "mean_absolute_difference_in_changes_between_members_as_percent_of_their_mean_size": null}, "optB88-vdW against rev-vdW-DF2": {"on_each_member's_sign": {"agree": 2, "disagree": 0}, "on_each_pair's_order": {"agree": 0, "disagree": 0, "too_close_to_tell": 1}, "mean_difference": 0.03, "mean_absolute_difference_as_percent_of_the_mean_size": 3.0, "mean_absolute_difference_in_changes_between_members_as_percent_of_their_mean_size": null}, "RPBE against rev-vdW-DF2": {"on_each_member's_sign": {"agree": 2, "disagree": 0}, "on_each_pair's_order": {"agree": 0, "disagree": 0, "too_close_to_tell": 1}, "mean_difference": -0.11, "mean_absolute_difference_as_percent_of_the_mean_size": 11.0, "mean_absolute_difference_in_changes_between_members_as_percent_of_their_mean_size": null}}}]}